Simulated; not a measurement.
{"material": "amorphous SiO₂", "defect": "interstitial C", "method": "These results are calculated by density functional theory, in the hybrid HSE06 unless a key names another functional. The film is modelled by 6 periodic cells, with no surface, which were chosen from 12 for a low energy, a wide gap and few dangling bonds. First the learned potential PET-MAD-S 1.6 quenched them from the melt at about 80 K/ps, with springs to keep hot anions from pairing. r²SCAN then aged each by keeping whichever of over 100 local disturbances lowered it, and r²SCAN+rVV10 relaxed it to zero stress. Plain r²SCAN then relaxed its atoms once more. Each site is a random hollow of a cell. The film only relaxes about the defect, and isn't melted or annealed with it, so an impurity that was there during growth may be bonded otherwise. The search can move the defect by a bond or more, and to another place at each charge. Our plane-wave PAW DFT code relaxed each charge at fixed volume and spin, first in r²SCAN (500 eV) from distorted starts and from the neighbouring charges' structures, and then in HSE06 (450 eV) from the best of those, at the k-point (¼, ¼, ¼), with Γ too for the band edges. Spin–orbit coupling and zero-point motion are left out. Charged cells have Kumagai and Oba's correction, and vertical levels that of Gake et al., both in our own code, with the film's dielectric constants from perturbation theory in r²SCAN, at Γ in one to three of its cells.", "known_error": "In our tests, mostly on vacancies, H and main-group guests in oxides and nitrides, a site's thermodynamic level in HSE06 moved by 0.05 eV in VASP at the same structures (root mean square), by 0.2 in a cell four times as large, and by 0.2 with 60% more starts, which moved a mean of six sites by 0.1. Most hardly moved, and a few by 1 eV or more. Those starts moved HSE06's vertical levels by 0.4 eV, and formation energies in both HSE06 and r²SCAN by 0.2, apart from two sites in Si₃N₄. Where we compared them, HSE06's gaps of such cells lay from about 1.5 eV under measured ones (SiO₂ and AlN) to about 1 over (Nb₂O₅), so whether a level near an edge is in a real film's gap isn't settled.", "check_against_measurements": "In HSE06, eleven vertical levels in amorphous oxides were 0.9 eV from measured absorption, photoemission and detrapping energies (root mean square), which misses our bar of 0.6, though an absorption also has the attraction that these leave out. The error in a change was 1.2 eV, against 2.1 for predicting none. HSE06's thermodynamic levels in two silicate glasses failed against redox potentials in melts: under 80% of pairs were in order, and changes were worse than predicting none. A melt compensates each charge and these cells don't, and the errors follow the defect's charge, by about 1 eV for each unit.", "warnings": ["Some of these results are doubtful; see the notes after them."], "definitions": "A level is the Fermi level at which two relaxed charges are equal in energy, whatever barrier lies between them. A vertical level keeps the atoms of its first charge, and has no attraction between electron and hole. Each method's edges are its own highest filled and lowest empty levels of the same cell with nothing added. They can be tail states, and they and the film's own traps can lie on the miscoordinated atoms that a fast quench leaves. U is the level at which a charge gains an electron less that at which it loses one. It is given only at sites where every carrier is on or beside the defect, and the spin on the C changes in both steps with no bond between anions made or broken, so its mean needn't be the difference of the mean levels. A carrier counts as spread if under about half of it lies in a sphere of 15 atoms' volume. So small a cell can't hold a shallow, hydrogen-like state. A state with no unpaired electron is spin-restricted. Each method has its own state of each charge, which is the lowest that it found, except that one with a spread carrier has to be 0.7 eV lower to count, and one with a carrier trapped elsewhere 0.5 eV. Charges that weren't tried can be lower, as the film itself can trap further carriers. A bond is any contact within 0.45 Å of the covalent radii's sum that no third atom bridges at over 80°. Formation energies have the Fermi level at the method's own valence edge, and exchange atoms with graphite. They leave out what the glass itself gained, where undoing the defect shows a gain. If the C held all the change, its formal valence would be the charge.", "charges_tried": ["+2", "+1", "0", "−1", "−2"], "charges_left_out_as_too_large_for_the_cell": ["+4", "+3", "−3", "−4"], "sites": 6, "levels": [{"charges": "+2/+1", "above_valence_edge_in_hse06_ev": {"mean": 2.83, "standard_deviation": 0.7, "sites": 6}, "below_conduction_edge_in_hse06_ev": {"mean": 4.66, "standard_deviation": 0.72, "sites": 6}, "above_valence_edge_by_site_in_hse06_ev": [2.38, 2.39, 3.12, 2.27, 4.1, 2.75], "above_valence_edge_in_r2scan_ev": {"mean": 1.86, "standard_deviation": 0.7, "sites": 6}}, {"charges": "+1/0", "above_valence_edge_in_hse06_ev": {"mean": 2.59, "standard_deviation": 0.27, "sites": 6}, "below_conduction_edge_in_hse06_ev": {"mean": 4.9, "standard_deviation": 0.28, "sites": 6}, "above_valence_edge_by_site_in_hse06_ev": [2.75, 2.37, 2.54, 2.23, 2.98, 2.67], "above_valence_edge_in_r2scan_ev": {"mean": 1.78, "standard_deviation": 0.23, "sites": 6}}, {"charges": "0/−1", "above_valence_edge_in_hse06_ev": {"mean": 6.01, "standard_deviation": 0.2, "sites": 6}, "below_conduction_edge_in_hse06_ev": {"mean": 1.49, "standard_deviation": 0.21, "sites": 6}, "above_valence_edge_by_site_in_hse06_ev": [5.9, 6.26, 5.91, 6.27, 5.86, 5.84], "above_valence_edge_in_r2scan_ev": {"mean": 5.02, "standard_deviation": 0.2, "sites": 6}}, {"charges": "−1/−2", "above_valence_edge_in_hse06_ev": {"mean": 7.1, "standard_deviation": 0.38, "sites": 6}, "below_conduction_edge_in_hse06_ev": {"mean": 0.39, "standard_deviation": 0.39, "sites": 6}, "above_valence_edge_by_site_in_hse06_ev": [7.29, 6.6, 6.87, 7.7, 7.2, 6.97], "above_valence_edge_in_r2scan_ev": {"mean": 6.23, "standard_deviation": 0.35, "sites": 6}, "notes_on_hse06": ["At 1 of the 6 sites it lies above the conduction edge, so charge −2 is at best metastable."]}, {"charges": "+2/0", "above_valence_edge_in_hse06_ev": {"mean": 2.71, "standard_deviation": 0.46, "sites": 6}, "below_conduction_edge_in_hse06_ev": {"mean": 4.78, "standard_deviation": 0.48, "sites": 6}, "above_valence_edge_by_site_in_hse06_ev": [2.56, 2.38, 2.83, 2.25, 3.54, 2.71], "above_valence_edge_in_r2scan_ev": {"mean": 1.82, "standard_deviation": 0.45, "sites": 6}}], "vertical_levels": [{"from_charge": "+2", "to_charge": "+1", "above_valence_edge_in_hse06_ev": {"mean": 4.91, "standard_deviation": 0.2, "sites": 5}, "below_conduction_edge_in_hse06_ev": {"mean": 2.59, "standard_deviation": 0.21, "sites": 5}, "above_valence_edge_by_site_in_hse06_ev": [4.78, 5.08, 5.17, 4.77, null, 4.76], "notes_on_hse06": ["At 1 of the 6 sites there is no value, as a carrier lay away from the defect, the orbital nearest the gap wasn't the defect's, the changed state wasn't found on it, or a calculation failed. The mean leaves such sites out."]}, {"from_charge": "+1", "to_charge": "+2", "above_valence_edge_in_hse06_ev": {"mean": -0.59, "standard_deviation": 1.17, "sites": 6}, "below_conduction_edge_in_hse06_ev": {"mean": 8.09, "standard_deviation": 1.18, "sites": 6}, "above_valence_edge_by_site_in_hse06_ev": [-0.33, -1.26, -1.04, -1.35, 1.68, -1.25], "notes_on_hse06": ["At 5 of the 6 sites it lies within the valence band."]}, {"from_charge": "+1", "to_charge": "0", "above_valence_edge_in_hse06_ev": {"mean": 4.2, "standard_deviation": 0.74, "sites": 5}, "below_conduction_edge_in_hse06_ev": {"mean": 3.3, "standard_deviation": 0.72, "sites": 5}, "above_valence_edge_by_site_in_hse06_ev": [4.96, 3.64, 3.84, 3.53, null, 5.04], "notes_on_hse06": ["At 1 of the 6 sites there is no value, as a carrier lay away from the defect, the orbital nearest the gap wasn't the defect's, the changed state wasn't found on it, or a calculation failed. The mean leaves such sites out."]}, {"from_charge": "0", "to_charge": "+1", "above_valence_edge_in_hse06_ev": {"mean": 1.25, "standard_deviation": 0.13, "sites": 6}, "below_conduction_edge_in_hse06_ev": {"mean": 6.24, "standard_deviation": 0.14, "sites": 6}, "above_valence_edge_by_site_in_hse06_ev": [1.18, 1.21, 1.37, 1.07, 1.27, 1.4]}, {"from_charge": "0", "to_charge": "−1", "above_valence_edge_in_hse06_ev": {"mean": 7.53, "standard_deviation": 0.11, "sites": 6}, "below_conduction_edge_in_hse06_ev": {"mean": -0.04, "standard_deviation": 0.12, "sites": 6}, "above_valence_edge_by_site_in_hse06_ev": [7.5, 7.5, 7.73, 7.58, 7.41, 7.47], "notes_on_hse06": ["At 2 of the 6 sites it lies within the conduction band."]}, {"from_charge": "−1", "to_charge": "0", "above_valence_edge_in_hse06_ev": {"mean": 3.99, "standard_deviation": 0.77, "sites": 6}, "below_conduction_edge_in_hse06_ev": {"mean": 3.5, "standard_deviation": 0.76, "sites": 6}, "above_valence_edge_by_site_in_hse06_ev": [3.52, 4.98, 3.61, 4.94, 3.26, 3.62]}, {"from_charge": "−1", "to_charge": "−2", "above_valence_edge_in_hse06_ev": {"mean": 8.6, "standard_deviation": 0.11, "sites": 4}, "below_conduction_edge_in_hse06_ev": {"mean": -1.11, "standard_deviation": 0.09, "sites": 4}, "above_valence_edge_by_site_in_hse06_ev": [8.69, null, 8.71, null, 8.49, 8.52], "notes_on_hse06": ["At 4 of the 6 sites it lies within the conduction band.", "At 2 of the 6 sites there is no value, as a carrier lay away from the defect, the orbital nearest the gap wasn't the defect's, the changed state wasn't found on it, or a calculation failed. The mean leaves such sites out."]}, {"from_charge": "−2", "to_charge": "−1", "above_valence_edge_in_hse06_ev": {"mean": 5.35, "standard_deviation": 0.5, "sites": 6}, "below_conduction_edge_in_hse06_ev": {"mean": 2.14, "standard_deviation": 0.48, "sites": 6}, "above_valence_edge_by_site_in_hse06_ev": [5.94, 5.16, 4.95, 4.75, 5.91, 5.4]}], "u_by_charge_in_hse06_ev": {"+1": {"mean": -0.24, "standard_deviation": 0.52, "sites": 6}, "0": {"mean": 3.41, "standard_deviation": 0.46, "sites": 6}, "−1": {"mean": 1.1, "standard_deviation": 0.41, "sites": 6}}, "states_in_hse06": [{"charge": "+2", "sites_by_where_its_carriers_lie": {"on or beside the defect": 6}, "sites_where_it_is_the_lowest_of_the_charges_tried_somewhere_in_the_gap": 6, "sites_by_unpaired_electrons": {"0": 6}, "bonds_of_the_added_C": {"O": {"mean_number": 1.0, "mean_length_angstrom": 1.11}, "Si": {"mean_number": 0.8, "mean_length_angstrom": 2.01}}, "formation_energy_in_r2scan_ev": {"mean": 0.41, "standard_deviation": 1.02, "sites": 6}}, {"charge": "+1", "sites_by_where_its_carriers_lie": {"on or beside the defect": 6}, "sites_where_it_is_the_lowest_of_the_charges_tried_somewhere_in_the_gap": 1, "sites_by_unpaired_electrons": {"1": 6}, "sites_by_element_with_most_spin": {"O": 4, "C": 2}, "spin_on_the_added_C_where_the_state_has_unpaired_electrons": {"mean": 0.36, "standard_deviation": 0.21, "sites": 6}, "bonds_of_the_added_C": {"Si": {"mean_number": 1.7, "mean_length_angstrom": 2.02}, "O": {"mean_number": 1.0, "mean_length_angstrom": 1.17}}, "formation_energy_in_r2scan_ev": {"mean": 2.27, "standard_deviation": 0.36, "sites": 6}}, {"charge": "0", "sites_by_where_its_carriers_lie": {"on or beside the defect": 6}, "sites_where_it_is_the_lowest_of_the_charges_tried_somewhere_in_the_gap": 6, "sites_by_unpaired_electrons": {"0": 6}, "bonds_of_the_added_C": {"Si": {"mean_number": 2.0, "mean_length_angstrom": 1.92}, "O": {"mean_number": 1.0, "mean_length_angstrom": 1.21}}, "formation_energy_in_r2scan_ev": {"mean": 4.05, "standard_deviation": 0.25, "sites": 6}}, {"charge": "−1", "sites_by_where_its_carriers_lie": {"on or beside the defect": 6}, "sites_where_it_is_the_lowest_of_the_charges_tried_somewhere_in_the_gap": 6, "sites_by_unpaired_electrons": {"1": 6}, "sites_by_element_with_most_spin": {"C": 4, "O": 2}, "spin_on_the_added_C_where_the_state_has_unpaired_electrons": {"mean": 0.52, "standard_deviation": 0.12, "sites": 6}, "bonds_of_the_added_C": {"Si": {"mean_number": 2.0, "mean_length_angstrom": 1.83}, "O": {"mean_number": 1.0, "mean_length_angstrom": 1.32}}, "formation_energy_in_r2scan_ev": {"mean": 9.07, "standard_deviation": 0.35, "sites": 6}}, {"charge": "−2", "sites_by_where_its_carriers_lie": {"on or beside the defect": 6}, "sites_where_it_is_the_lowest_of_the_charges_tried_somewhere_in_the_gap": 5, "sites_by_unpaired_electrons": {"0": 6}, "bonds_of_the_added_C": {"Si": {"mean_number": 2.2, "mean_length_angstrom": 1.79}, "O": {"mean_number": 1.0, "mean_length_angstrom": 1.47}}, "formation_energy_in_r2scan_ev": {"mean": 15.3, "standard_deviation": 0.52, "sites": 6}}], "film": {"cells": 6, "atoms_in_a_cell": {"O": 72, "Si": 36}, "atoms_of_all_its_cells_by_number_of_bonds_in_r2scan": {"O": {"2": 432}, "Si": {"4": 216}}, "density_in_r2scan_rvv10_g_per_cm3": 2.26, "static_dielectric_constant_in_r2scan": 3.8, "electronic_dielectric_constant_in_r2scan": 2.14, "gap_in_hse06_ev": 7.49, "gap_in_r2scan_ev": 6.37, "cells_found_to_trap_one_hole_stably_with_nothing_added_in_hse06": "2 of 6", "cells_found_to_trap_one_electron_stably_with_nothing_added_in_hse06": "1 of 6"}, "notes_on_the_results": {"warnings": ["HSE06 often shares a hole between two O in silica, as at five of our six sites of Al there, where spin resonance finds it on one."]}, "run_times": ["a batch of r²SCAN relaxations in our DFT code, 188 runs (108 to 109 atoms): 15 to 1,714 s each on 16 vCPUs (AMD EPYC, Intel Xeon).", "a batch of r²SCAN single points in our DFT code, 6 runs (108 atoms): 9 to 12 s each on 16 vCPUs (AMD EPYC).", "a batch of HSE06 relaxations in our DFT code, 42 runs (108 to 109 atoms): 73 to 847 s each on 16 vCPUs (AMD EPYC).", "a batch of HSE06 single points in our DFT code, 12 runs (108 to 109 atoms): 28 to 2,525 s each on 16 vCPUs (AMD EPYC)."]}